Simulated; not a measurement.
{"formula": "K3NaW2O8", "space_group": "C2/c", "property": "large polarons", "method": {"name": "r²SCAN, by Fröhlich's model and Feynman's solution of it, from the band masses, the Born charges and the vibrations at Γ", "program": "dft", "known_error": "In our tests on six simple semiconductors and halides, the electrons' coupling lay within 20% of the value that follows from measurements in five (listed by Devreese, arXiv:cond-mat/0004497) and was half of it in CuCl (whose measured phonon we took from memory), and holes, edges of d or f bands and compounds of Pb, Bi or Po weren't tested."}, "notes": ["Spin–orbit coupling is left out. Where an edge is made of the levels of W, other than s levels, it can change that carrier's mass severalfold, and the other values change with the mass.", "Masses are in electron masses, at the polar phonons' energy from each band edge, and α is the Fröhlich coupling. The model leaves out short-range forces, which can trap a carrier whatever its α.", "Here k is in the reciprocal vectors of the cell that is given.", "The remaining notes are on the crystal's structure and ground state.", "In a wide-gap oxide of Ti, V, Nb, Ta, Mo or W, the gap in r²SCAN is typically 0 to 15% below the measured edge of absorption, by our tests."], "caution": "Some of these results are doubtful; see the notes after them.", "structure": {"cell": {"a": 10.406, "b": 6.04, "c": 15.212, "beta": 90.62}, "sites": [["K", "4e", 0, 0.066, 0.25], ["K", "8f", 0.173, 0.4726, 0.9155], ["Na", "4a", 0, 0, 0], ["W", "8f", 0.1613, 0.4751, 0.6391], ["O", "8f", 0.0721, 0.2257, 0.6243], ["O", "8f", 0.0795, 0.3111, 0.0801], ["O", "8f", 0.1759, 0.4401, 0.2505], ["O", "8f", 0.1858, 0.0529, 0.4116]], "relaxed_in": "r²SCAN", "starting_structure": "a measured one from the Crystallography Open Database"}, "values": {"electron_frohlich_coupling": null, "electron_polaron_binding_meV": null, "electron_polaron_mass_m_e": null, "hole_frohlich_coupling": null, "hole_polaron_binding_meV": null, "hole_polaron_mass_m_e": null, "mean_longitudinal_polar_phonon_meV": 31}, "ground_state": {"method": "r²SCAN", "program": "dft", "energy_above_hull_meV_per_atom": 4, "magnetic_order": "none"}, "notes_on_the_results": {"notes": ["ε∞ is 2.59 and ε₀ is 7.16, and 1/ε∞ − 1/ε₀, as a mean over directions, is 0.245. The longitudinal polar modes that screen most lie between 14 and 112 meV. One mean stands for them only roughly.", "Electrons, at Γ: the conductivity mass is 0.64, and α uses ⟨√m⟩² = 0.65. Summed over the polar modes, α is 4.49, and with a mean phonon of 31 meV the length √(ħ/2mω) is 13.8 Å. The polaron is bound by 148 meV, and its mass is 2.0. None of these numbers for the electrons counts as a value, since in r²SCAN another valley at a point near k = (0.5, 0.5, −0.5), or a flat stretch of the band, lies within 0.05 eV of their edge, and the model leaves that out.", "Holes, at a point near k = (0, 0.14, 0): their bands are flat in some direction, so they have no mass, and the model doesn't apply."]}, "run_times": {"this_property": ["r²SCAN DFPT Γ-point phonons, permittivity and Born charges with their ground state (28 atoms, 24 k-points, further k-points of its own for the field's response): 7.2 min on 4 vCPUs (Intel Xeon Platinum 8375C).", "r²SCAN single point with band energies, 8 runs (28 atoms, 24 k-points): from 11 s (bands at 27 k-points) to 80 s (bands at 196 k-points) on 16 vCPUs (Intel Xeon), summing to 3.9 min.", "Together these used 91 vCPU-minutes."]}}